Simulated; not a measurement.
{"formula": "Mn7Co", "space_group": "Im-3m", "property": "pair of antisites", "of": {"defect": "Co and Mn on each other's sites", "charge": 0}, "method": {"name": "r²SCAN supercell, relaxed in a fixed cell", "program": "dft", "known_error": "It wasn't checked against measurement; in our tests larger cells changed it by up to 0.52 eV, and may change it by more where the two atoms aren't neighbours or leave their sites."}, "notes": ["Two nearby atoms of unlike elements, from among Co and Mn, were exchanged in a ferrimagnetic supercell of 64 atoms that repeats every 10.5 Å, and all atoms were relaxed in the fixed cell.", "An element's sites are numbered in the order in which the structure lists them.", "The remaining notes are on the crystal's structure and ground state.", "r²SCAN puts the magnetic metals Cr, Fe and Co too low in energy beside many of their compounds, so one that has been made can seem unstable, most of all where that element is among its competing phases.", "A non-collinear magnetic order, of which none was calculated, may be lower.", "r²SCAN can give a metal moments that are too large, or that the real one lacks, and can choose the wrong order.", "r²SCAN's large moments on Mn made several metals' volumes over 5% too large in our tests."], "caution": "The crystal's structure or ground state is in some doubt; see the notes after the results.", "values": {"energy_to_exchange_two_nearby_atoms_eV": -0.5}, "structure": {"cell": {"a": 6.062}, "sites": [["Mn", "6b", 0, 0.5, 0.5], ["Mn", "8c", 0.25, 0.25, 0.25], ["Co", "2a", 0, 0, 0]], "relaxed_in": "r²SCAN", "starting_structure": "a calculated one from the Alexandria database"}, "ground_state": {"method": "r²SCAN", "program": "dft", "energy_above_hull_meV_per_atom": 66, "magnetic_order": "ferrimagnetic"}, "notes_on_the_results": {"notes": ["The cheapest pair is Co–Mn1 (3.03 Å), whose exchange takes −0.50 eV. Since that is below zero, the crystal is lower with some atoms exchanged than in this order.", "The mean distance to the atoms that were nearest to each site goes from 2.62 to 2.66 Å with Mn on Co's site (8 Mn) and from 2.62 to 2.58 Å with Co on Mn1's site (8 Mn).", "The exchanged atoms' moments: Mn −3.8 μB, against −3.6 on its own site; Co +1.7 μB, against +1.8 on its own site. Each is counted in a sphere whose size follows the atom's shortest bond, so part of a change can come from that. It changes the crystal's net moment by −1.50 μB.", "A learned potential (PET-OMat) gave DFT its first guesses, and found no other low minimum by pushing the atoms around this pair, leaving aside any in which it goes back. Also relaxed: Co–Mn2 (2.62 Å), 0.35 eV higher. That comparison is only on the relaxation's coarser k-points.", "The remaining notes are on the crystal's structure and ground state.", "The crystal's relaxation moved far from the starting structure.", "The crystal's relaxation began in space group Fm-3m with 8 atoms in the primitive cell, and didn't keep that symmetry."]}, "run_times": {"this_property": ["The learned potential PET-OMat, relaxations of a supercell with an antisite pair (64 atoms, 2 defect positions): 50 s on 16 vCPUs (Intel Xeon).", "r²SCAN relaxation in a fixed cell, 6 runs (64 atoms, 3×3×3 k-mesh, spin-polarised): from 64 s (4 steps) to 6.0 min (10 steps) on 16 vCPUs, summing to 14 min.", "r²SCAN single point, 7 runs (64 atoms, spin-polarised): from 61 s to 8.6 min (both of those: 3×3×3 k-mesh) on 16 vCPUs, summing to 20 min.", "r²SCAN single point, 2 runs (8 atoms, spin-polarised): 9 s (6×6×6 k-mesh) and 26 s (12×12×12 k-mesh) on 4 vCPUs (Intel Xeon).", "Together these used 9.3 vCPU-hours.", "Its runs, timed or not, include those on the perfect crystal."]}}